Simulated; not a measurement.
{"formula": "K3Np2ZrS6", "space_group": "C2/m", "property": "magnetic ground state among collinear orders", "method": {"name": "r²SCAN+rVV10", "program": "dft", "known_error": "On compounds of Ce, Yb and the actinides in our tests, it told rightly whether a magnet has a net moment or is an antiferromagnet in 29 of 41, and gave moments to 30 of 43 that have no magnetic order."}, "notes": ["The moments are spins alone, and a site's is that within a sphere whose radius is about 0.4 of its atom's shortest bond.", "The values with spin–orbit coupling rest on a further run, with no atom moved and the spins started along c. All the others leave it out. A small change in an actinide's spin doesn't show that the coupling matters little.", "A partly filled 5f shell has several states in r²SCAN, and a calculation can end in one that is up to 0.1 eV per atom above the lowest, with another gap and another ranking of the magnetic orders. In our tests, r²SCAN's volumes for metals with moments on uranium, plutonium or americium ran from 6% too small to 15% too large.", "The moments on neptunium are the spins alone, without the orbital moment, which opposes the spin and is usually as large or larger. The real moments on neptunium, and their order, may be quite different, and in many such metals they vanish.", "DFT can miss strong correlation in the 5f bands of neptunium, so the real states at the Fermi level may be quite different.", "r²SCAN+rVV10 can give a metal moments that are too large, or that the real one lacks, and can choose the wrong order."], "caution": "Some of these results are doubtful; see the notes after them.", "structure": {"cell": {"a": 6.97, "b": 11.973, "c": 7.646, "beta": 107.29}, "sites": [["K", "2a", 0, 0, 0], ["K", "4g", 0, 0.331, 0], ["Np", "4h", 0, 0.1697, 0.5], ["Zr", "2d", 0, 0.5, 0.5], ["S", "4i", 0.255, 0, 0.7042], ["S", "8j", 0.2291, 0.342, 0.707]], "relaxed_in": "r²SCAN+rVV10", "starting_structure": "a calculated one from the Alexandria database"}, "values": {"magnetic_order": "antiferromagnetic", "kind_of_order_is_decided_in_this_method": false, "net_moment_μB_per_formula_unit": 0.0, "site_moments_μB": {"Np": [3.66, -3.66], "Zr": [0.37, -0.37]}, "with_spin_orbit": {"sizes_of_spin_moments_μB": {"Np": 3.5, "Zr": 0.39}}, "without_it_on_the_same_k_points": {"sizes_of_spin_moments_μB": {"Np": 3.66, "Zr": 0.38}}, "list_of_orders": [{"order": "the ground state's order (spins opposed in none of the Np–Np pairs at 3.98 Å, none at 4.06 Å and all at 7.65 Å)", "energy_meV_per_magnetic_atom": -2.5}, {"order": "parallel spins", "energy_meV_per_magnetic_atom": 0}, {"order": "spins opposed in half of the Np–Np pairs at 3.98 Å, none at 4.06 Å and all at 7.65 Å", "energy_meV_per_magnetic_atom": 11.8}, {"order": "spins opposed in half of the Np–Np pairs at 3.98 Å, all at 4.06 Å and none at 7.65 Å", "energy_meV_per_magnetic_atom": 13.9}]}, "ground_state": {"method": "r²SCAN+rVV10", "program": "dft", "energy_above_hull_meV_per_atom": 23}, "notes_on_the_results": {"notes": ["By their coarse meshes of k-points, the list's energies can be several meV off.", "The magnetic order is undecided, since the lowest states are too close to rank with confidence. One of them has a net moment of 9.0 μB per formula unit, and the values are for another. Spins are parallel out to 6.97 Å, and opposed in all of the Np–Np pairs at 7.65 Å and in all of the Zr–Zr pairs at 7.65 Å. The spins form alternating (001) layers, 7.3 Å apart.", "This is the lowest state found from 14 collinear starts. The list's distances and energies, per Np or Zr atom, are from rougher runs with fewer k-points, on the structure relaxed from parallel spins. With the full k-points, and relaxed only where that promised a gain, this state lies 1.9 meV per Np or Zr atom below parallel spins. Relaxing this order promised next to no gain, so its structure is the one to which the parallel start relaxed. The list leaves out further states, from +14.3 up."]}}